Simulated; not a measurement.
{"formula": "GaPaF6", "space_group": "Fm-3m", "property": "effective masses", "method": {"name": "r²SCAN without spin–orbit coupling or phonons, as the bare bands' conductivity masses, averaged over each edge's carriers at 300 K", "program": "The DFT code and BoltzTraP2 26.3.1"}, "notes": ["The distance to the next band is the least at one k-point, among the states within 0.1 eV of the edge.", "A density-of-states mass gives the effective density of states at 300 K, and can lie under the conductivity mass where a band isn't parabolic.", "Values are capped at 50 mₑ. A heavier mass is only rough, and the interpolation's noise can make it far too light.", "In reality an actinide's 5f bands are much changed by spin–orbit coupling and by correlation, which are left out, so the figures for any edge that is made of them are only a rough guide.", "The remaining notes are on the crystal's structure and ground state.", "Few compounds of Pa have been made, so a missing competing phase is likelier than usual.", "Where empty 5f levels set the gap, that in r²SCAN can be far narrower than a hybrid functional's, and we haven't tested it against measurement."], "caution": "Some of these results are doubtful; see the notes after them.", "structure": {"cell": {"a": 9.376}, "sites": [["Ga", "4a", 0, 0, 0], ["Pa", "4b", 0.5, 0.5, 0.5], ["F", "24e", 0.2755, 0, 0]], "relaxed_in": "r²SCAN", "starting_structure": "a calculated one from the Alexandria database"}, "values": {"electron_mass_mₑ": "over 50", "electron_density_of_states_mass_mₑ": 43, "effective_density_of_conduction_states_at_300_K_per_cm3": 7.1e+21, "conduction_bottom_at": "Γ", "distance_to_the_next_conduction_band_eV": 0.56, "hole_mass_mₑ": 2.7, "hole_density_of_states_mass_mₑ": 6.1, "effective_density_of_valence_states_at_300_K_per_cm3": 3.7e+20, "valence_top_at": "L", "distance_to_the_next_valence_band_eV": 2.56}, "ground_state": {"method": "r²SCAN", "program": "dft", "energy_above_hull_meV_per_atom": 181, "magnetic_order": "none"}, "notes_on_the_results": {"notes": ["The conduction band comes within 0.02 eV of its bottom at L too.", "Electrons, whose edge lies at Γ: 2400 mₑ in all directions. Their band comes within 0.02 eV of that edge at L, where the gap counts as direct. Their density-of-states mass, with all bands and valleys, is 43.2 mₑ. At the edge's own wavevector, the next band lies 0.59 eV higher. Among the states within 0.1 eV of the edge, that vertical distance falls to about 0.56 eV."], "on_the_method": {"known_error": "We have no test on bands as narrow as its electrons', whose masses depend strongly on the functional, and whose real carriers often hop as small polarons."}}, "run_times": {"this_property": ["r²SCAN single point with band energies, 2 runs (8 atoms, 4×4×4 k-mesh): 7 s (bands at 20 k-points) and 18 s (bands at 115 k-points) on 4 vCPUs (Intel Xeon).", "r²SCAN single point with band energies, 2 runs (8 atoms, 4×4×4 k-mesh, bands at 320 k-points): 11 to 13 s each on 16 vCPUs (Intel Xeon).", "BoltzTraP2, band interpolation and Boltzmann transport (8 atoms, 2 bands, 99 irreducible k-points): 3 s on 4 vCPUs (Intel Xeon).", "Together these used 8.3 vCPU-minutes."]}}